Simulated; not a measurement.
{"formula": "AuInSnSe3", "space_group": "Cmcm", "property": "Seebeck coefficient against doping and temperature", "of": {"carriers": "electrons"}, "method": {"name": "Boltzmann equation at a constant relaxation time, on r²SCAN's bands with spin–orbit coupling and without rVV10", "program": "The DFT code and BoltzTraP2 26.3.1", "known_error": "In our tests on 18 doped crystals with gaps under 1 eV in r²SCAN, it missed 76 measured coefficients by 24 μV/K in the median, and nine in ten by under 100. Our checks add no k-points between the lines that a note describes, so a value can occasionally be off by several times what they show, above all where many bands cross near an edge, as in a supercell."}, "notes": ["The undoped values hang on the gap, and the coefficient above all on the assumption that electrons and holes have the same relaxation time. At 300 K they hold only for a perfect crystal, since a real one's defects can outnumber so few carriers.", "Each mass is that of one parabolic band with as many electrons and the same conductivity or Seebeck coefficient. Those are of the electrons alone, and count the undoped crystal's own among them.", "The values without an axis are for grains of all orientations side by side.", "While one sign of carrier conducts, the coefficient depends on how the relaxation time changes with energy, and not on its length. The second set of values has scattering in proportion to the density of states, which in doped crystals missed measurements by more, nearly always falling short, and sometimes had the wrong sign.", "Doping only moves the Fermi level in the static crystal's bands, which is crude at 10²¹ per cm³. Phonon drag and polarons are left out, and whether the crystal can be so doped or so heated isn't calculated."], "caution": "Some of these results are doubtful; see the notes after them.", "structure": {"cell": {"a": 3.977, "b": 14.093, "c": 10.732}, "sites": [["Au", "4c", 0, 0.339, 0.25], ["In", "4a", 0, 0, 0], ["Sn", "4c", 0, 0.6898, 0.25], ["Se", "4c", 0, 0.0508, 0.25], ["Se", "8f", 0, 0.3671, 0.0232]], "relaxed_in": "r²SCAN+rVV10", "starting_structure": "a calculated one from the Open Quantum Materials Database"}, "values": {"net_doping_per_cm3": [1e+18, 1e+19, 1e+20, 1e+21], "seebeck_coefficient_microvolt_per_K": {"300 K": [-460, -269, -117, -36], "600 K": [null, -352, -198, -74], "900 K": [null, -156, -248, -108]}, "seebeck_coefficient_with_scattering_by_density_of_states_microvolt_per_K": {"300 K": [-394, -202, -57, -8], "600 K": [null, -262, -118, -12], "900 K": [null, null, -154, -31]}, "seebeck_coefficient_by_axis_microvolt_per_K": {"a": {"300 K": [-447, -255, -104, -39], "600 K": [-281, -349, -184, -79], "900 K": [null, -227, -243, -113]}, "b": {"300 K": [-493, -301, -136, -23], "600 K": [46, -344, -208, -57], "900 K": [97, -34, -238, -89]}, "c": {"300 K": [-458, -266, -117, -43], "600 K": [null, -362, -205, null], "900 K": [null, -218, -261, null]}}, "conductivity_over_relaxation_time_1e18_per_ohm_m_s": {"300 K": [0.072, 0.72, 6.8, 45], "600 K": [0.22, 0.67, 6.1, 42], "900 K": [1.2, 1.3, 5.4, 39]}, "conductivity_over_relaxation_time_by_axis_1e18_per_ohm_m_s": {"a": {"300 K": [0.097, 0.94, 8.0, 43], "600 K": [0.21, 0.78, 6.7, 42], "900 K": [1.0, 1.2, 5.7, 39]}, "b": {"300 K": [0.044, 0.45, 5.4, 38], "600 K": [0.24, 0.53, 5.1, 34], "900 K": [1.4, 1.3, 4.5, 30]}, "c": {"300 K": [0.077, 0.76, 7.1, 55], "600 K": [0.22, 0.71, 6.5, 51], "900 K": [1.1, 1.3, 5.9, null]}}, "undoped_seebeck_coefficient_microvolt_per_K": {"300 K": null, "600 K": null, "900 K": null}, "undoped_seebeck_coefficient_with_scattering_by_density_of_states_microvolt_per_K": {"300 K": 93, "600 K": null, "900 K": 94}, "undoped_seebeck_coefficient_by_axis_microvolt_per_K": {"a": {"300 K": null, "600 K": null, "900 K": null}, "b": {"300 K": 388, "600 K": 169, "900 K": 110}, "c": {"300 K": null, "600 K": null, "900 K": null}}, "undoped_conductivity_over_relaxation_time_1e18_per_ohm_m_s": {"300 K": 0.0025, "600 K": 0.21, "900 K": 1.2}, "undoped_conductivity_over_relaxation_time_by_axis_1e18_per_ohm_m_s": {"a": {"300 K": 0.0021, "600 K": 0.18, "900 K": 0.99}, "b": {"300 K": 0.0029, "600 K": 0.26, "900 K": 1.4}, "c": {"300 K": 0.0025, "600 K": 0.2, "900 K": 1.1}}, "undoped_carriers_of_each_sign_per_cm3": {"300 K": 1.6e+16, "600 K": 1.6e+18, "900 K": 1e+19}, "fermi_level_above_the_conduction_band_bottom_eV": {"300 K": [-0.07, -0.01, 0.09, 0.3], "600 K": [-0.17, -0.08, 0.05, 0.28], "900 K": [-0.19, -0.16, 0.0, 0.26]}, "conductivity_mass_in_electron_masses": {"300 K": [0.39, 0.39, 0.41, 0.63], "600 K": [0.44, 0.44, 0.46, 0.66], "900 K": [0.51, 0.52, 0.54, 0.73]}, "seebeck_mass_in_electron_masses": {"300 K": [0.78, 0.79, 0.94, 1.2], "600 K": [null, 0.95, 1.0, 1.3], "900 K": [null, 1.1, 1.1, 1.3]}, "highest_power_factor_over_relaxation_time_1e10_W_per_m_K2_s": {"300 K": 9.5, "600 K": null, "900 K": null}, "doping_at_that_power_factor_per_cm3": {"300 K": 2e+20, "600 K": null, "900 K": null}, "seebeck_coefficient_at_that_power_factor_microvolt_per_K": {"300 K": -97, "600 K": null, "900 K": null}, "with_a_coefficient_of_at_least_100_microvolt_per_K": {"highest_power_factor_over_relaxation_time_1e10_W_per_m_K2_s": {"300 K": 9.5}, "doping_at_that_power_factor_per_cm3": {"300 K": 1e+20}, "seebeck_coefficient_at_that_power_factor_microvolt_per_K": {"300 K": -100}}, "gap_of_these_bands_eV": 0.35}, "ground_state": {"method": "r²SCAN+rVV10", "program": "dft", "energy_above_hull_meV_per_atom": 29, "magnetic_order": "none"}, "notes_on_the_results": {"notes": ["The undoped crystal's own electrons and holes change the coefficient by 10 μV/K or more up to 10¹⁹ per cm³ at 600 K and up to 10¹⁹ at 900 K, and the second set's often at heavier doping and lower temperature too. Those values hang on the gap, and on giving electrons and holes the same relaxation time. r²SCAN usually makes a gap too narrow. HSE06 gives these bands a gap of 0.63 eV.", "The bands have a gap of 0.35 eV, against a gap of 0.41 eV without spin–orbit coupling.", "Within 0.3 eV of their bottom, the conduction bands have minima at a point near k = (0.29, 1, 0) (2 valleys), at Γ (one valley, 0.05 eV higher), at a point near k = (0.48, 0, 0) (2 valleys, 0.24 eV higher) and at a point near k = (0, 0.48, 0) (2 valleys, 0.29 eV higher). Here k is in the reciprocal axes of the conventional cell. Valleys with a barrier of under 15 meV between them count as one. Where two bands cross, the interpolation can make the crossing look like a valley.", "The sums count the calculated bands' states within 1.2 eV of the band edges, with BoltzTraP2's limit on the Fermi function's argument (fd._FD_XMAX) set to 60. For the second set, our script finds the mean squared velocity at each energy in bins of 0.005 meV, on up to eight randomly shifted k-meshes.", "BoltzTraP2 interpolated the bands from 939 k-points that symmetry leaves distinct, and misses further points near the edges by about 1 meV. The crystal's lattice planes lie up to 10.7 Å apart, so each k-point near a band edge was put on a line of 12 across the zone, at right angles to those planes. As a check, the sums were repeated with lines of half as many, and with a Fourier series that is smoother from one line to the next, each time with other random shifts. That changes the given tables of Seebeck coefficients and conductivities by 5% or less, with a coefficient's size taken as at least 86 μV/K and at most 500. Any that it changes by over 5%, or doesn't give, is null, as is an axis's coefficient wherever its conductivity is. So is any mass or power factor that rests on one, or itself changes by over 10%, or whose best doping isn't settled.", "The highest power factor is sought among the dopings of 10¹⁷ to 10²¹ per cm³ that give the coefficient the carriers' own sign, and leave the Fermi level within 0.5 eV of the gap. At 300 K its coefficient is under 100 μV/K in size, so the carriers' own conduction of heat would leave a poor thermoelectric.", "The remaining notes are on the crystal's structure and ground state.", "In r²SCAN+rVV10, a gap as narrow as this crystal's is often half the real one, or less."]}, "run_times": {"this_property": ["r²SCAN single point, 2 runs (12 atoms): 16 s (48 k-points) and 24 s (144 k-points) on 4 vCPUs (AMD EPYC).", "r²SCAN single point with band energies (12 atoms, 96 k-points, bands at 100 k-points): 13 s on 16 vCPUs (AMD EPYC).", "r²SCAN single point with band energies, 2 runs (12 atoms, 96 k-points): 25 s (bands at 18 k-points) and 29 s (bands at 23 k-points) on 4 vCPUs (AMD EPYC).", "r²SCAN+SOC single point with band energies, 4 runs (12 atoms, 80 k-points): from 37 s (bands at 34 k-points) to 1.9 min (bands at 192 k-points) on 16 vCPUs (Intel Xeon), summing to 5.0 min.", "r²SCAN+SOC single point with band energies, 3 runs (12 atoms, 80 k-points): from 92 s (bands at 195 k-points) to 4.3 min (bands at 196 k-points) on 16 vCPUs (Intel Xeon), summing to 7.6 min.", "BoltzTraP2, band interpolation and Boltzmann transport, 3 runs (12 atoms, 8 bands): from 20 s to 42 s (both of those: 939 irreducible k-points) on 4 vCPUs (AMD EPYC), summing to 89 s.", "BoltzTraP2, band interpolation and search for valleys (12 atoms, 8 bands, 359 irreducible k-points): 9 s on 4 vCPUs (AMD EPYC).", "Together these used 3.6 vCPU-hours."]}}